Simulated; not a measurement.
{"formula": "Cs2RbPaF8", "space_group": "I-4m2", "property": "relaxed structure and formation energy", "method": {"name": "r²SCAN", "program": "dft", "known_error": "On compounds of Pa to Cm in our tests, with or without rVV10, it missed over 50 measured formation enthalpies by 0.07 to 0.08 eV per atom and 147 volumes by 2.2% on average. Its competing phases and elements may have used any of our builds. Put on one zero, their energies agreed within 0.13 meV per atom in nine of ten, but about one magnetic run in fifty ended in another state."}, "notes": ["A learned potential took the relaxation's first steps, and DFT finished it. No distortion of lower symmetry was looked for, except any that an order of spins or orbitals brings, so the crystal may be unstable against one.", "The values with spin–orbit coupling rest on a further run, with no atom moved. All the others leave it out. With Pa to Cm we haven't tested the coupling's effect on the formation energy against measurement, and it can differ much between functionals and between programs.", "The hull is built from a list of measured and predicted phases of these elements, in the same method. Most of those were relaxed by a learned potential and then loosely by DFT, which in a few left the potential's cell as it was.", "In our tests the cohesive energies of Th to Cm missed by up to 1 eV per atom.", "A label such as Cs1 counts that element's sites, in the structure's order.", "The formation energy is relative to bcc Cs, bcc Rb, tetragonal Pa and F₂ molecules.", "Our list of phases has no other structure of this formula, so none was compared.", "Few compounds of Pa have been made, so a missing competing phase is likelier than usual.", "Protactinium has no stable isotope, so this crystal is radioactive.", "Where empty 5f levels set the gap, that in r²SCAN can be far narrower than a hybrid functional's, and we haven't tested it against measurement.", "With spin–orbit coupling a gap in r²SCAN is usually too narrow, so it needn't be nearer the real one than the gap without."], "values": {"formation_energy_eV_per_atom": -3.635, "energy_above_hull_meV_per_atom": 7, "cohesive_energy_eV_per_atom": 4.93, "band_gap_eV": 5.08, "gap_is_direct": true, "least_direct_gap_eV": 5.08, "density_g_per_cm3": 4.76, "volume_Å3_per_atom": 21.36, "magnetic_order": "none", "formation_energy_with_spin_orbit_eV_per_atom": -3.645, "band_gap_with_spin_orbit_eV": 4.85, "least_direct_gap_with_spin_orbit_eV": 4.86, "dimensions_of_bonding": 3, "is_polar": false, "nearest_neighbours_Å": {"Pa–F": 2.22, "Rb–F": 2.92, "Cs–F": 2.96}, "neighbours": {"Cs1": "8 F at 2.96 Å [distorted CsF₈ cube]", "Cs2": "8 F at 3.04 Å", "Rb": "8 F at 2.92 Å [distorted RbF₈ cube]", "Pa": "8 F at 2.22 Å [PaF₈ cube]", "F": "1 Pa at 2.22 Å, 1 Rb at 2.92 Å and 2 Cs at 2.96 and 3.04 Å"}, "lowest_mixture_of_other_formulas": [{"formula": "Cs3PaF8", "space_group": "C2/c", "share_of_atoms": 0.667, "formation_energy_eV_per_atom": -3.641, "structure_is_by_analogy": true}, {"formula": "Rb3PaF8", "space_group": "I4/mmm", "share_of_atoms": 0.333, "formation_energy_eV_per_atom": -3.644, "structure_is_by_analogy": true}], "energy_above_that_mixture_meV_per_atom": 7}, "structure": {"cell": {"a": 6.458, "c": 12.291}, "sites": [["Cs", "2a", 0, 0, 0], ["Cs", "2c", 0, 0.5, 0.25], ["Rb", "2b", 0, 0, 0.5], ["Pa", "2d", 0, 0.5, 0.75], ["F", "16j", 0.1955, 0.2992, 0.6457]], "relaxed_in": "r²SCAN", "before_relaxation": {"source": "a calculated one from the Alexandria database", "space_group": "I-4m2", "cell": {"a": 6.523, "c": 12.444}, "sites": [["Cs", "2a", 0, 0, 0], ["Cs", "2c", 0, 0.5, 0.25], ["Rb", "2b", 0, 0, 0.5], ["Pa", "2d", 0, 0.5, 0.75], ["F", "16j", 0.1953, 0.3, 0.6462]]}}, "notes_on_the_results": {"notes": ["No moments survive from a start with parallel spins.", "The band gap is direct, at the zone-boundary point k = (0.5, 0.5, 0). The conduction bands are as low at Γ, to within 0.01 eV. Here k is in the reciprocal axes of the conventional cell."]}, "run_times": {"relaxation_and_ground_state": ["The learned potential PET-MAD, first guess at the structure, which DFT may not use (12 atoms): 16 s on 4 vCPUs (AMD EPYC).", "r²SCAN single point, 3 runs (12 atoms): from 11 s (3×3×3 k-mesh) to 26 s (32 k-points, spin-polarised) on 4 vCPUs (Intel Xeon), summing to 60 s.", "r²SCAN relaxation (12 atoms, 32 k-points, 5 steps): 21 s on 4 vCPUs (Intel Xeon).", "r²SCAN single point with band energies, 2 runs (12 atoms, 32 k-points): 31 s (bands at 40 k-points) and 35 s (bands at 46 k-points) on 4 vCPUs (Intel Xeon).", "r²SCAN+SOC single point with band energies, 2 runs (12 atoms, 3×3×3 k-mesh): 10 s (bands at 9 k-points) and 19 s (with a search for the band edges over many further k-points) on 16 vCPUs (Intel Xeon).", "Together these used 19 vCPU-minutes."]}}